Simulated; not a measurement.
{"formula": "TaRuAu", "space_group": "I4mm", "property": "Mössbauer parameters", "of": {"nucleus": "99Ru"}, "method": {"name": "r²SCAN", "program": "dft", "known_error": "In our tests its isomer shifts missed 11 measured ones by 0.06 mm/s on average, of a range of 1.9."}, "notes": ["The parameters are for atoms at rest. Velocities are for the γ ray of 89.4 keV. The coupling is eQVzz, for the excited level's tabulated quadrupole moment Q of +231 mb (Stone, IAEA, INDC(NDS)-0833, 2021).", "The isomer shift is against Ru metal, from the density at the nucleus by a straight line that is fitted to the measured shifts of 11 sites. Four of those are complex ions, which we calculated in salts of our own choice. We haven't compared this nucleus's calculated couplings with measured ones.", "Spin–orbit coupling is left out, which can move the gradients at and beside Ta and Au. In our tests it moved some heavy elements' by next to nothing, and Bi's in Bi₂Se₃ by over half."], "caution": "The crystal's structure or ground state is in some doubt; see the notes after the results.", "values": {"sites": {"Ru": {"isomer_shift_mm_per_s": -0.28, "quadrupole_coupling_mm_per_s": -1.33, "Vzz_1e21_V_per_m2": -17.1, "asymmetry": 0, "Vzz_axis": "along c (towards a neighbouring Au)"}}}, "structure": {"cell": {"a": 3.31, "c": 8.94}, "sites": [["Ta", "2a", 0, 0, 0], ["Ru", "2a", 0, 0, 0.3632], ["Au", "2a", 0, 0, 0.6781]], "relaxed_in": "r²SCAN", "starting_structure": "a calculated one from the Alexandria database"}, "ground_state": {"method": "r²SCAN", "program": "dft", "energy_above_hull_meV_per_atom": 68, "magnetic_order": "none"}, "notes_on_the_results": {"notes": ["By Löwdin's projections, Ru's d orbitals hold 7.44 electrons, and dxy + dx²−y² − (dxz + dyz)/2 − dz² is −0.30, with z along the axis of Vzz. These counts move charge from anions to cations, so they compare only between sites with like neighbours, and to about 0.03 electron. A positive imbalance makes Vzz more positive, but uneven p orbitals, which aren't counted, often outweigh it.", "The remaining notes are on the crystal's structure and ground state.", "The ground state's bands, in r²SCAN, touch or overlap only slightly, and that functional can close a real gap."]}, "run_times": {"this_property": ["r²SCAN single point with electric field gradients (3 atoms, 21,952 k-points): 20 s on 16 vCPUs (AMD EPYC).", "r²SCAN single point with electric field gradients (3 atoms, 7,776 k-points): 30 s on 4 vCPUs (AMD EPYC).", "r²SCAN single point (3 atoms, 4,608 k-points): 27 s on 4 vCPUs (AMD EPYC).", "Together these used 9.1 vCPU-minutes."]}}